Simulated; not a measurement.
{"formula": "CeAc2CoO6", "space_group": "P2_1/c", "property": "refractive index and optical absorption", "method": {"name": "r²SCAN+U by independent particles, moved to HSE06's gap, without excitons, local fields, phonons or spin–orbit coupling", "program": "dft", "known_error": "We have no test on magnets, and in our tests on 54 other crystals with direct gaps over 1.2 eV, it missed the refractive index measured below the gap by 3% on average."}, "notes": ["In a magnet one shift for all transitions is crude, and those within an ion's own shell, which colour many such crystals, are missing. r²SCAN+U misplaces the f levels of Ce, so the transitions from or to them are unreliable.", "Spin–orbit coupling, which is left out, narrows the band gap by an estimated 0.08 eV, and may move the onsets by as much.", "The onsets share the error of HSE06's gap. In our tests on 44 magnetic insulators of 3d metals, HSE06 missed the measured gap, mostly an edge of absorption, by 0.7 eV on average, and was usually too wide.", "Coordinates of k are in the reciprocal axes of the conventional cell.", "The remaining notes are on the crystal's structure and ground state.", "In our tests on oxides, the gap in r²SCAN with a U missed measured ones by 0.5 eV on average, and was about as often too wide as too narrow.", "r²SCAN+U can choose the wrong magnetic order, or give one to a crystal that really has none."], "caution": "The crystal's structure or ground state is in some doubt; see the notes after the results.", "values": {"refractive_index_at_long_wavelengths": 2.1, "electronic_permittivity": 4.4, "refractive_index_at_589_nm": 2.15, "refractive_index_at_589_nm_by_polarisation": {"at 14° from c": 2.14, "along b": 2.16, "at 21° from a": 2.17}, "birefringence_at_long_wavelengths": 0.027, "birefringence_at_589_nm": 0.029, "abbe_number": 26, "onset_of_direct_absorption_at_1_per_μm_eV": 3.77, "onset_above_band_gap_eV": 0.48, "onset_of_direct_absorption_at_10_per_μm_eV": 3.92, "direct_absorption_at_589_nm_per_μm": 0, "efficiency_of_an_ideal_solar_cell_0.5_μm_thick_by_direct_absorption_percent": 0.6}, "structure": {"cell": {"a": 5.912, "b": 6.034, "c": 10.245, "beta": 124.55}, "sites": [["Ce", "2a", 0, 0, 0], ["Co", "2d", 0.5, 0, 0.5], ["Ac", "4e", 0.2648, 0.0478, 0.7514], ["O", "4e", 0.1558, 0.0342, 0.2553], ["O", "4e", 0.2661, 0.7012, 0.0549], ["O", "4e", 0.3536, 0.2078, 0.0516]], "relaxed_in": "r²SCAN+U (U = 1 eV on Ce and 2.3 eV on Co)", "starting_structure": "a calculated one from the Alexandria database"}, "ground_state": {"method": "r²SCAN+U", "program": "dft", "energy_above_hull_meV_per_atom": 62, "magnetic_order": "antiferromagnetic", "kind_of_order_is_decided_in_this_method": false}, "notes_on_the_results": {"notes": ["Every transition is moved up by 1.32 eV, which makes the least direct gap 3.32 eV, as in HSE06. The band gap in HSE06 is 3.28 eV, and without phonons nothing is absorbed between the two.", "The transition across r²SCAN+U's least direct gap, at the zone-boundary point k = (0, 0.5, 0.5), is forbidden or nearly so: its Kane energy 2|p|²/m is under 0.01 eV. No transition at that point up to 3.0 eV higher has a mean Kane energy of 1 eV.", "Direct absorption that is under 1 per μm, but can still matter in a thick piece, begins at the least direct gap of 3.32 eV.", "The polarisations' onsets lie close together: their spread, from where one reaches 1 per μm to where all do, is 0.02 eV.", "Up to 10 eV, the mean ε₂, smoothed by 0.1 eV, has peaks of 1.8 at 4.2 eV and 2.3 at 6.1 eV.", "The remaining notes are on the crystal's structure and ground state.", "The magnetic order is undecided, since the lowest states are too close to rank with confidence."]}, "run_times": {"this_property": ["HSE06 single point with band energies (20 atoms, 24 k-points, bands at 5 k-points, spin-polarised): 38 min on 32 vCPUs (Intel Xeon).", "r²SCAN+U single point with independent-particle optics, 2 runs (20 atoms, 140 k-points, spin-polarised): 3.3 min (1 k-point for the optics, 112 empty bands) and 38 min (146 empty bands, k·p interpolation between the k-points) on 16 vCPUs (Intel Xeon).", "Together these used 31 vCPU-hours."]}}